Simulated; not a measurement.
{"formula": "FeRhPd2", "space_group": "P4mm", "property": "magnetic moments under pressure", "method": {"name": "r²SCAN, from cells of slightly less and more volume with the shape and atoms relaxed, at 0 K", "program": "dft", "known_error": "In our tests of r²SCAN on three strongly magnetic metals, the net moment's fall with pressure was within 12% of the measured one in two of them, but three times too small in YFe₂, and in 29 crystals whose d ln m/d ln V was 1 or more, another meta-GGA found no magnetic order in half, and typically differed by a factor of two in the rest."}, "notes": ["The remaining notes are on the crystal's structure and ground state.", "r²SCAN puts the magnetic metals Cr, Fe and Co too low in energy beside many of their compounds, so one that has been made can seem unstable, most of all where that element is among its competing phases.", "r²SCAN can give a metal moments that are too large, or that the real one lacks, and can choose the wrong order."], "caution": "The crystal's structure or ground state is in some doubt; see the notes after the results.", "values": {"log_moment_slope_with_log_volume": 0.39, "hydrostatic_bulk_modulus_GPa": 184}, "structure": {"cell": {"a": 2.806, "c": 7.24}, "sites": [["Fe", "1a", 0, 0, 0], ["Rh", "1b", 0.5, 0.5, 0.2194], ["Pd", "1a", 0, 0, 0.4884], ["Pd", "1b", 0.5, 0.5, 0.7634]], "relaxed_in": "r²SCAN", "starting_structure": "a calculated one from the Alexandria database"}, "ground_state": {"method": "r²SCAN", "program": "dft", "energy_above_hull_meV_per_atom": 58, "magnetic_order": "ferromagnetic"}, "notes_on_the_results": {"notes": ["With 2% less and more volume (steps of 0.02 in ln V), and the shape and atoms relaxed, in the same magnetic order, the pressure changes by +3.88 and −3.49 GPa, which is a bulk modulus of 184 GPa. Each 1% of volume changes a by 0.43% and c by 0.13%.", "The integral of the spin density's size, which is 1.31 μB per atom, changes by −0.82% when squeezed and by +0.74% when stretched, so d ln m/d ln V is 0.39. The net moment changes by −0.037 and +0.032 μB per formula unit.", "The remaining notes are on the crystal's structure and ground state.", "The ground state leaves out spin–orbit coupling, which is strong on Rh, and can change or remove the moments, and with them the order and any gap."]}, "run_times": {"this_property": ["r²SCAN relaxation in a fixed cell, 5 runs (4 atoms, 3,888 k-points, spin-polarised): from 22 s (4 steps) to 39 s (3 steps) on 16 vCPUs, summing to 2.3 min."]}}